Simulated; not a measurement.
{"formula": "HfZr2S6", "space_group": "C2/m", "property": "infrared spectrum", "method": {"name": "r²SCAN+rVV10, from the harmonic vibrations at Γ and the Born charges, with the response to a field in r²SCAN", "program": "dft", "known_error": "In our tests of r²SCAN on 200 measured infrared and Raman lines of 41 crystals, half of the frequencies were within 1.6% and nine in ten within 7%, soft ones worst, but no intensity was compared with a measurement."}, "notes": ["By symmetry, the optical modes are 8Ag + 4Bg, seen in Raman spectra alone; and 4Au + 8Bu, seen in infrared spectra alone.", "Only a few kinds of bond are examined in naming a mode's motion, so it may also stretch others.", "The lines are at their harmonic, transverse frequencies. Stability away from Γ wasn't calculated. Intensities are areas, averaged over directions and for a mole of the formula as it's written. A relative one has the largest as 100, and is null where symmetry forbids the line. Brackets give the direction of the field that is absorbed. Only the main shares of the kinetic energy are given.", "The values leave out spin–orbit coupling.", "The remaining notes are on the crystal's structure and ground state.", "The gap in r²SCAN+rVV10 is typically 20 to 30% too narrow, by our tests."], "caution": "Some of these results are doubtful; see the notes after them.", "values": {"infrared_active_lines": 12, "strongest_line_cm-1": 161, "its_intensity_km_per_mol": 3231, "total_intensity_km_per_mol": 6760, "highest_polar_longitudinal_frequency_cm-1": 345, "lines": [{"frequency_cm-1": 60, "symmetry": "Bu (⊥ b)", "relative_intensity": 0, "raman_active": false, "kinetic_energy": "Hf 47%, Zr 30%, S 23%"}, {"frequency_cm-1": 65, "symmetry": "Ag", "relative_intensity": null, "raman_active": true, "kinetic_energy": "Zr 70%, S 30%"}, {"frequency_cm-1": 83, "symmetry": "Au (∥ b)", "relative_intensity": 0, "raman_active": false, "kinetic_energy": "Hf 57%, Zr 34%"}, {"frequency_cm-1": 97, "symmetry": "Bg", "relative_intensity": null, "raman_active": true, "kinetic_energy": "Zr 89%"}, {"frequency_cm-1": 141, "symmetry": "Bu (⊥ b)", "relative_intensity": 14, "raman_active": false, "kinetic_energy": "Hf 56%, S 36%"}, {"frequency_cm-1": 161, "symmetry": "Au (∥ b)", "relative_intensity": 100, "raman_active": false, "kinetic_energy": "S 63%, Zr 30%", "motion": "stretches Zr–S"}, {"frequency_cm-1": 166, "symmetry": "Bu (⊥ b)", "relative_intensity": 85, "raman_active": false, "kinetic_energy": "S 55%, Zr 45%", "motion": "stretches Zr–S"}, {"frequency_cm-1": 168, "symmetry": "Ag", "relative_intensity": null, "raman_active": true, "kinetic_energy": "Zr 63%, S 37%"}, {"frequency_cm-1": 195, "symmetry": "Bg", "relative_intensity": null, "raman_active": true, "kinetic_energy": "S 90%", "motion": "stretches Zr–S"}, {"frequency_cm-1": 200, "symmetry": "Au (∥ b)", "relative_intensity": 0, "raman_active": false, "kinetic_energy": "S 93%", "motion": "stretches Hf–S"}, {"frequency_cm-1": 248, "symmetry": "Au (∥ b)", "relative_intensity": 0, "raman_active": false, "kinetic_energy": "S 100%", "motion": "stretches Zr–S"}, {"frequency_cm-1": 250, "symmetry": "Bg", "relative_intensity": null, "raman_active": true, "kinetic_energy": "S 100%"}, {"frequency_cm-1": 251, "symmetry": "Bu (⊥ b)", "relative_intensity": 0, "raman_active": false, "kinetic_energy": "S 82%", "motion": "stretches Hf–S"}, {"frequency_cm-1": 255, "symmetry": "Ag", "relative_intensity": null, "raman_active": true, "kinetic_energy": "S 86%", "motion": "stretches Zr–S"}, {"frequency_cm-1": 259, "symmetry": "Bg", "relative_intensity": null, "raman_active": true, "kinetic_energy": "S 100%", "motion": "stretches Hf–S and Zr–S"}, {"frequency_cm-1": 260, "symmetry": "Ag", "relative_intensity": null, "raman_active": true, "kinetic_energy": "S 93%", "motion": "stretches Zr–S"}, {"frequency_cm-1": 293, "symmetry": "Bu (⊥ b)", "relative_intensity": 0, "raman_active": false, "kinetic_energy": "S 96%", "motion": "stretches Zr–S"}, {"frequency_cm-1": 298, "symmetry": "Ag", "relative_intensity": null, "raman_active": true, "kinetic_energy": "S 93%", "motion": "stretches Hf–S and Zr–S"}, {"frequency_cm-1": 307, "symmetry": "Bu (⊥ b)", "relative_intensity": 1, "raman_active": false, "kinetic_energy": "S 84%", "motion": "stretches Hf–S and Zr–S"}, {"frequency_cm-1": 314, "symmetry": "Ag", "relative_intensity": null, "raman_active": true, "kinetic_energy": "S 85%", "motion": "stretches Zr–S"}, {"frequency_cm-1": 323, "symmetry": "Bu (⊥ b)", "relative_intensity": 6, "raman_active": false, "kinetic_energy": "S 72%, Zr 23%", "motion": "stretches Zr–S"}, {"frequency_cm-1": 327, "symmetry": "Ag", "relative_intensity": null, "raman_active": true, "kinetic_energy": "S 99%"}, {"frequency_cm-1": 327, "symmetry": "Bu (⊥ b)", "relative_intensity": 2, "raman_active": false, "kinetic_energy": "S 83%", "motion": "stretches Zr–S"}, {"frequency_cm-1": 339, "symmetry": "Ag", "relative_intensity": null, "raman_active": true, "kinetic_energy": "S 77%, Zr 23%", "motion": "stretches Zr–S"}]}, "structure": {"cell": {"a": 13.339, "b": 3.659, "c": 8.639, "beta": 104.42}, "sites": [["Hf", "2a", 0, 0, 0], ["Zr", "4i", 0.3334, 0, 0.6676], ["S", "4i", 0.0283, 0, 0.3019], ["S", "4i", 0.3045, 0, 0.3626], ["S", "4i", 0.364, 0, 0.9728]], "relaxed_in": "r²SCAN+rVV10", "starting_structure": "a calculated one from the Alexandria database"}, "ground_state": {"method": "r²SCAN+rVV10", "program": "dft", "energy_above_hull_meV_per_atom": 1, "magnetic_order": "none"}, "notes_on_the_results": {"notes": ["The second strongest line, at 166 cm⁻¹, is 85% as strong as the strongest, so a small error could make them change places.", "The Born charges, as means over directions and each element's atoms, are 4.94 for Hf, 5.18 for Zr and −2.55 for S. A line's dipole needn't follow from the mean Born charges, since their principal values run from 1.87 to 6.51 for Hf, from 2.00 to 6.79 for Zr and from −3.40 to −0.97 for S."]}, "run_times": {"this_property": ["r²SCAN+rVV10 finite-difference Γ-point phonons with their ground state (9 atoms, 120 k-points): 84 s on 16 vCPUs (AMD EPYC).", "r²SCAN DFPT permittivity and Born charges with their ground state (9 atoms, 120 k-points, further k-points of its own for the field's response): 29 s on 16 vCPUs (AMD EPYC).", "Together these used 30 vCPU-minutes."]}}